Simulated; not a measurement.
{"formula": "Hf3Mn2Ru", "space_group": "Cmmm", "property": "orbital make-up of the electronic states", "method": {"name": "r²SCAN, with Löwdin's projections of the states", "program": "our DFT code", "known_error": "In our tests on 61 crystals, our DFT code and VASP agreed within 0.05 eV on a centre and 1 point on a share nine times in ten, but another choice of orbitals often changes a share by 10 to 60% of itself, and typically moves a centre by 0.1 eV, or by 0.3 for an early metal's d and 0.7 for a metal's p."}, "notes": ["Our DFT code projects the states on free atoms' orbitals, made orthogonal by Löwdin's method, and our own script averages over energy, so counts and shares are approximate.", "A shell's centre is the mean energy of the middle 80% of its filled states, over all its element's atoms, and its marks are the means around their 10% and 90% points. Its count includes its share of the bonds, so a formally empty shell has one too.", "Energies are from the Fermi level, and states are counted down to −12 eV, or −17 for Hf 5d. A shell may have gaps between its marks, so its centre is a mean and needn't be a level. Weight in a distant band can pull a mark far out, and the centre too.", "Densities of states are of both spins, and are converged to about 5%, except beside narrow peaks and in dips. Those at the Fermi level are averaged over about 0.1 eV, so beside a steep edge they take in its tail.", "The rest of the states lies in shells that aren't named, such as most elements' outer s, or in no orbital, as between the atoms. Most metals' empty p shells aren't projected on, so their neighbours' counts and shares take in part of that weight.", "These states are calculated without spin–orbit coupling, which would split Hf 5d.", "The remaining notes are on the crystal's structure and ground state.", "r²SCAN can give a metal moments that are too large, or that the real one lacks, and can choose the wrong order."], "structure": {"cell": {"a": 6.462, "b": 19.122, "c": 3.214}, "sites": [["Hf", "4g", 0.2318, 0, 0], ["Hf", "8p", 0.2435, 0.1655, 0], ["Mn", "4j", 0, 0.0847, 0.5], ["Mn", "4j", 0, 0.4236, 0.5], ["Ru", "4j", 0, 0.2516, 0.5]], "relaxed_in": "r²SCAN", "starting_structure": "a calculated one from the Alexandria database"}, "values": {"filled_shells": {"Hf 5d": {"electrons_per_atom": 3.1, "centre_eV": -2.34, "lower_mark_eV": -4.2, "upper_mark_eV": -0.7}, "Mn 3d": {"electrons_per_atom": 5.9, "centre_eV": -1.79, "lower_mark_eV": -3.4, "upper_mark_eV": -0.5}, "Ru 4d": {"electrons_per_atom": 7.4, "centre_eV": -2.69, "lower_mark_eV": -4.2, "upper_mark_eV": -1.3}}, "states_at_the_fermi_level_per_eV_per_atom": 0.52, "mean_states_per_eV_per_atom_in_ranges_from_the_fermi_level": {"−1.5 to 0 eV": 1.15, "−0.3 to 0 eV": 0.56, "0 to 0.3 eV": 0.49, "0 to 1.5 eV": 0.69}, "shares_at_the_fermi_level_percent": {"Mn 3d": 44, "Hf 5d": 31, "Ru 4d": 6, "the rest": 19}, "states_at_the_fermi_level_per_eV_per_atom_of_its_element": {"Hf 5d": 0.32, "Mn 3d": 0.68, "Ru 4d": 0.19}}, "ground_state": {"method": "r²SCAN", "program": "our DFT code", "energy_above_hull_meV_per_atom": 88, "magnetic_order": "ferromagnetic"}, "notes_on_the_results": {"notes": ["Within 1.5 eV of the Fermi level the density of states, per eV and atom and averaged over about 0.1 eV, is highest (1.54) at −0.95 eV. Within 1.5 eV of the Fermi level it is lowest (0.49) at +0.10 eV.", "The remaining notes are on the crystal's structure and ground state.", "The crystal's relaxation began in space group P4/mmm with 6 atoms in the primitive cell, and didn't keep that symmetry."]}, "run_times": {"this_property": ["Our DFT code, r²SCAN single point with density of states (12 atoms, 396 k-points, 2,420-point k-mesh for the density of states, spin-polarised): 2.9 min on 16 vCPUs (AMD EPYC)."]}}